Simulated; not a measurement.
{"formula": "Ba4HfRu3O12", "space_group": "R-3m", "property": "band gap and magnetic moments under pressure", "method": {"name": "r²SCAN, from cells of slightly less and more volume with the shape and atoms relaxed, at 0 K", "program": "dft", "known_error": "In our tests of r²SCAN on nine mostly stiff crystals without moments, the gap's dE/d ln V was on average 1.0 eV from the measured one and its dE/dP 7 meV per GPa, though a soft crystal's error per GPa can be many times that, and those tests say nothing of a magnet's slopes."}, "notes": ["The slopes leave out spin–orbit coupling, which can change them.", "The remaining notes are on the crystal's structure and ground state.", "The magnetic orders were compared without spin–orbit coupling, which is strong on Ru, and can change which is lowest.", "r²SCAN can choose the wrong magnetic order, or give one to a crystal that really has none."], "caution": "The crystal's structure or ground state is in some doubt; see the notes after the results.", "structure": {"cell": {"a": 5.8, "c": 28.844}, "sites": [["Ba", "6c", 0, 0, 0.1288], ["Ba", "6c", 0, 0, 0.2867], ["Hf", "3a", 0, 0, 0], ["Ru", "3b", 0, 0, 0.5], ["Ru", "6c", 0, 0, 0.4125], ["O", "18h", 0.1553, 0.8447, 0.4555], ["O", "18h", 0.1641, 0.8359, 0.6259]], "relaxed_in": "r²SCAN", "starting_structure": "a guess, made by putting other elements into another crystal's structure, and relaxing or resizing it with learned potentials"}, "values": {"gap_slope_with_pressure_meV_per_GPa": -11.6, "gap_slope_with_log_volume_eV": 1.53, "least_direct_gap_slope_with_log_volume_eV": 1.42, "log_moment_slope_with_log_volume": 0.63, "hydrostatic_bulk_modulus_GPa": 132}, "ground_state": {"method": "r²SCAN", "program": "dft", "energy_above_hull_meV_per_atom": 0, "band_gap_eV": 0.34, "band_gap_with_spin_orbit_eV": 0.3, "magnetic_order": "antiferromagnetic", "kind_of_order_is_decided_in_this_method": false}, "notes_on_the_results": {"notes": ["With 1% less and more volume (steps of 0.01 in ln V), and the shape and atoms relaxed, in the same magnetic order, the pressure changes by +1.36 and −1.29 GPa, which is a bulk modulus of 132 GPa. Each 1% of volume changes a by 0.36% and c by 0.28%.", "The r²SCAN gap changes by −15 meV when squeezed and by +15 meV when stretched, so dE/d ln V is 1.53 eV and dE/dP is −11.6 meV per GPa.", "The least direct gap changes by −14 meV when squeezed and by +14 meV when stretched, so its dE/d ln V is 1.42 eV and its dE/dP is −10.7 meV per GPa.", "The integral of the spin density's size, which is 0.22 μB per atom, changes by −0.63% when squeezed and by +0.63% when stretched, so d ln m/d ln V is 0.63.", "The remaining notes are on the crystal's structure and ground state.", "The magnetic order is undecided, since the states that were compared may fill their orbitals differently.", "Without a U, the gap in r²SCAN of a compound with moments on an open d shell can be several times too narrow."]}, "run_times": {"this_property": ["r²SCAN relaxation in a fixed cell, 7 runs (40 atoms, 80 k-points, spin-polarised): from 1.8 min (2 steps) to 3.5 min (5 steps) on 16 vCPUs (AMD EPYC), summing to 20 min.", "r²SCAN single point with band energies, 3 runs (40 atoms, 80 k-points, bands at 29 k-points, spin-polarised): 60 to 66 s each on 16 vCPUs (AMD EPYC), summing to 3.1 min.", "Together these used 6.1 vCPU-hours."]}}